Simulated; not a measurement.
{"formula": "FrNaFe2Cl8", "space_group": "C2/m", "property": "orbital make-up of the electronic states", "method": {"name": "r²SCAN+U+rVV10 (U = 2.5 eV on Fe), with Löwdin's projections of the states", "program": "our DFT code", "known_error": "In our tests on eleven compounds of Cr to Ni, VASP's U, which acts on other orbitals than our DFT code's, gave the d states 1 to 9 points more of the valence edge, in one made the lowest empty state another band's, and moved the d states' centre up by up to 0.4 eV and the anion's p down by up to 0.6 in the five where those were compared, while another choice of orbitals often changes a share by 10 to 60% of itself."}, "notes": ["Our DFT code projects the states on free atoms' orbitals, made orthogonal by Löwdin's method, and our own script averages over energy, so counts and shares are approximate.", "A shell's centre is the mean energy of the middle 80% of its filled states, over all its element's atoms, and its marks are the means around their 10% and 90% points. Its count includes its share of the bonds, so a formally empty shell has one too.", "Energies are from the valence-band top, and states are counted down to −12 eV, or −17 for Cl 3p. A shell may have gaps between its marks, so its centre is a mean and needn't be a level. Weight in a distant band can pull a mark far out, and the centre too.", "The U lowers the filled states of the shell that it acts on and raises the empty ones, so these figures depend on its size.", "The shares of the highest filled and the lowest empty state are means over any states that are degenerate with them. Those within 0.3 eV can differ, since a flatter band nearby can outweigh that state.", "The rest of the states lies in shells that aren't named, such as most elements' outer s, or in no orbital, as between the atoms. Most metals' empty p shells aren't projected on, so their neighbours' counts and shares take in part of that weight.", "The values leave out spin–orbit coupling.", "The remaining notes are on the crystal's structure and ground state.", "Nearly all the compounds of Fr from which the hull is built are copies of like elements' compounds, so a missing competing phase is likelier than usual.", "In our tests on five chlorides and bromides, the gap in r²SCAN with a U was up to 1.5 eV too narrow.", "r²SCAN+U+rVV10 can choose the wrong magnetic order, or give one to a crystal that really has none."], "values": {"filled_shells": {"Fe 3d": {"electrons_per_atom": 5.8, "centre_eV": -5.19, "lower_mark_eV": -5.9, "upper_mark_eV": -1.3}, "Cl 3p": {"electrons_per_atom": 5.6, "centre_eV": -1.34, "lower_mark_eV": -2.9, "upper_mark_eV": -0.3}}, "shares_within_0.3_eV_of_the_valence_band_top_percent": {"Cl 3p": 94, "Fe 3d": 5, "the rest": 1}, "shares_within_0.3_eV_of_the_conduction_band_bottom_percent": {"Fe 3d": 79, "Cl 3p": 19, "the rest": 3}, "shares_of_the_highest_filled_state_percent": {"Cl 3p": 93, "Fe 3d": 6, "the rest": 1}, "shares_of_the_lowest_empty_state_percent": {"Fe 3d": 86, "Cl 3p": 12, "the rest": 2}}, "structure": {"cell": {"a": 10.355, "b": 7.359, "c": 9.832, "beta": 104.1}, "sites": [["Fr", "2a", 0, 0, 0], ["Na", "2c", 0, 0, 0.5], ["Fe", "4i", 0.4143, 0, 0.7056], ["Cl", "4i", 0.2638, 0, 0.5052], ["Cl", "4i", 0.3322, 0, 0.8928], ["Cl", "8j", 0.045, 0.2587, 0.7142]], "relaxed_in": "r²SCAN+U+rVV10 (U = 2.5 eV on Fe)", "starting_structure": "a guess, made by putting other elements into another crystal's structure, with its cell estimated from like compounds, by learned potentials and a fit to DFT's volumes"}, "ground_state": {"method": "r²SCAN+U+rVV10", "program": "our DFT code", "energy_above_hull_meV_per_atom": 27, "magnetic_order": "antiferromagnetic"}, "run_times": {"this_property": ["Our DFT code, r²SCAN+U+rVV10 single point with density of states (24 atoms, 36 k-points, 270-point k-mesh for the density of states, spin-polarised): 3.4 min on 16 vCPUs (Intel Xeon)."]}}